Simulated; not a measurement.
{"formula": "LaCr4Am3O12", "space_group": "Pm", "property": "electric field gradients and quadrupole couplings", "method": {"name": "r²SCAN+U (U = 1 eV on Cr)", "program": "dft", "known_error": "In our tests on 74 crystals, none a known magnet or with a U, 83 quadrupole couplings lay typically 10% from the measured ones, but small ones can be far off, and in four salts with nearly degenerate d orbitals Fe's Mössbauer splittings were mostly 1.6 to 3 times too large."}, "notes": ["The gradients are for atoms at rest. Vzz is the tensor's principal value of largest size. A coupling is the size of eQVzz/h, for the isotope's tabulated quadrupole moment Q (Stone, IAEA, INDC(NDS)-0833, 2021). A site's number counts its element's sites in the structure's order.", "Spin–orbit coupling is left out, which can move the gradients at and beside Am. In our tests it moved some heavy elements' by next to nothing, and Bi's in Bi₂Se₃ by over half.", "The remaining notes are on the crystal's structure and ground state.", "Nearly all the compounds of Am from which the hull is built are copies of like elements' compounds, so a missing competing phase is likelier than usual.", "A partly filled 5f shell has several states in r²SCAN, and a calculation can end in one that is up to 0.1 eV per atom above the lowest, with another gap and another ranking of the magnetic orders. In our tests against measurement, r²SCAN bound trivalent americium too weakly, by about 0.8 eV for each Am atom, and tetravalent by 0.4. So it can make americium divalent where it really isn't.", "The ground state's moments on americium are the spins alone, without the orbital moments that spin–orbit coupling brings. In trivalent americium, the usual kind, the orbital moment cancels the spin, so americium may really have no moment.", "r²SCAN puts the filled 5f levels of americium too high and the empty ones too low, so the real gap may be much wider than r²SCAN's, as it was by 1.5 to 2 eV in our tests of three dioxides.", "r²SCAN+U can choose the wrong magnetic order, or give one to a crystal that really has none."], "caution": "Some of these results are doubtful; see the notes after them.", "structure": {"cell": {"a": 5.433, "b": 7.762, "c": 5.468, "beta": 90.22}, "sites": [["La", "1a", 0.0063, 0, 0.0128], ["Cr", "2c", 0.0106, 0.2515, 0.5459], ["Cr", "2c", 0.5108, 0.2516, 0.0449], ["Am", "1a", 0.5128, 0, 0.5095], ["Am", "1b", 0.0123, 0.5, 0.0813], ["Am", "1b", 0.5085, 0.5, 0.5796], ["O", "1a", 0.081, 0, 0.5566], ["O", "1a", 0.4514, 0, 0.0603], ["O", "1b", 0.5811, 0.5, 0.0274], ["O", "1b", 0.941, 0.5, 0.5306], ["O", "2c", 0.2102, 0.2872, 0.8458], ["O", "2c", 0.3117, 0.2833, 0.3462], ["O", "2c", 0.7081, 0.2166, 0.7427], ["O", "2c", 0.8095, 0.2216, 0.2473]], "relaxed_in": "r²SCAN+U (U = 1 eV on Cr)", "starting_structure": "a guess, made by putting other elements into another crystal's structure, with its cell estimated from like compounds, by learned potentials and a fit to DFT's volumes"}, "values": {"sites": {"La": {"Vzz_1e21_V_per_m2": 15.0, "asymmetry": 0.41, "Vzz_axis": "at 84° to its shortest bond (to O)", "isotope": "139La", "quadrupole_coupling_size_MHz": 74.9, "highest_NQR_line_MHz": 15.8}, "Cr1": {"Vzz_1e21_V_per_m2": 0.39, "asymmetry": 0.72, "isotope": "53Cr", "quadrupole_coupling_size_MHz": 1.43, "highest_NQR_line_MHz": 0.772}, "Cr2": {"Vzz_1e21_V_per_m2": 0.76, "asymmetry": 0.32, "isotope": "53Cr", "quadrupole_coupling_size_MHz": 2.76, "highest_NQR_line_MHz": 1.4}, "Am1": {"Vzz_1e21_V_per_m2": null}, "Am2": {"Vzz_1e21_V_per_m2": null}, "Am3": {"Vzz_1e21_V_per_m2": null}, "O1": {"Vzz_1e21_V_per_m2": 4.26, "asymmetry": 0.2, "isotope": "17O", "quadrupole_coupling_size_MHz": 2.64, "highest_NQR_line_MHz": 0.785}, "O2": {"Vzz_1e21_V_per_m2": 4.49, "asymmetry": 0.35, "isotope": "17O", "quadrupole_coupling_size_MHz": 2.78, "highest_NQR_line_MHz": 0.815}, "O3": {"Vzz_1e21_V_per_m2": 4.08, "asymmetry": 0.02, "isotope": "17O", "quadrupole_coupling_size_MHz": 2.52, "highest_NQR_line_MHz": 0.757}, "O4": {"Vzz_1e21_V_per_m2": 4.13, "asymmetry": 0.24, "isotope": "17O", "quadrupole_coupling_size_MHz": 2.56, "highest_NQR_line_MHz": 0.758}, "O5": {"Vzz_1e21_V_per_m2": 4.32, "asymmetry": 0.32, "isotope": "17O", "quadrupole_coupling_size_MHz": 2.67, "highest_NQR_line_MHz": 0.787}, "O6": {"Vzz_1e21_V_per_m2": 3.99, "asymmetry": 0.47, "isotope": "17O", "quadrupole_coupling_size_MHz": 2.47, "highest_NQR_line_MHz": 0.713}, "O7": {"Vzz_1e21_V_per_m2": 4.06, "asymmetry": 0.39, "isotope": "17O", "quadrupole_coupling_size_MHz": 2.51, "highest_NQR_line_MHz": 0.733}, "O8": {"Vzz_1e21_V_per_m2": 4.52, "asymmetry": 0.75, "isotope": "17O", "quadrupole_coupling_size_MHz": 2.8, "highest_NQR_line_MHz": 0.771}}}, "ground_state": {"method": "r²SCAN+U", "program": "dft", "energy_above_hull_meV_per_atom": 3, "magnetic_order": "ferrimagnetic"}, "notes_on_the_results": {"notes": ["In 10²¹ V/m², Vzz comes out as +28.0 (asymmetry 0.96) at Am1, −30.7 (asymmetry 0.92) at Am2 and −26.2 (asymmetry 0.98) at Am3. That isn't given as a value, since the f shell may be partly filled, and this calculation can't be relied on for which of its orbitals are filled.", "The gradients are those of the magnetic state, whose order, uneven filling of the orbitals or slight distortion can give a site a gradient or an asymmetry that the structure's symmetry forbids. Where it makes a site's atoms differ, the largest is given. Vzz runs from +0.34 to +0.39 at Cr1 and from +0.62 to +0.76 at Cr2. An NQR line leaves out the hyperfine field of that order, which would split it.", "Where the asymmetry is near 1, Vzz's sign and axis say little.", "The remaining notes are on the crystal's structure and ground state.", "The electrons with a U may settle in several states, and this is the lowest that a search found in this cell."]}, "run_times": {"this_property": ["r²SCAN+U single point with electric field gradients (20 atoms, 180 k-points, spin-polarised): 4.1 min on 16 vCPUs (Intel Xeon)."]}}